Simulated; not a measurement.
{"material": "amorphous InGaZnO₄", "defect": "Pb in place of In", "method": "These results are calculated by density functional theory, in the hybrid HSE06 unless a key names another functional. The film is modelled by 6 periodic cells, with no surface, which were chosen from 8 for a low energy and a wide gap. First the learned potential PET-MAD-S 1.6 quenched them from the melt at about 60 K/ps, with springs to keep hot anions from pairing. r²SCAN then aged each by keeping whichever of over 100 local disturbances lowered it, and r²SCAN+rVV10 relaxed it to zero stress. Plain r²SCAN then relaxed its atoms once more. Each site is a random In atom of a cell. The film only relaxes about the defect, and isn't melted or annealed with it, so an impurity that was there during growth may be bonded otherwise. Our plane-wave PAW DFT code relaxed each charge at fixed volume and spin, first in r²SCAN (500 eV) from distorted starts and from the neighbouring charges' structures, and then in HSE06 (450 eV) from the best of those, at the k-point (¼, ¼, ¼), with Γ too for the band edges. Spin–orbit coupling and zero-point motion are left out. Charged cells have Kumagai and Oba's correction, and vertical levels that of Gake et al., both in our own code, with the film's dielectric constants from perturbation theory in r²SCAN, at Γ in one to three of its cells.", "known_error": "In our tests, mostly on vacancies, H and main-group guests in oxides and nitrides, a site's thermodynamic level in HSE06 moved by 0.05 eV in VASP at the same structures (root mean square), by 0.2 in a cell four times as large, and by 0.2 with 60% more starts, which moved a mean of six sites by 0.1. Most hardly moved, and a few by 1 eV or more. Those starts moved HSE06's vertical levels by 0.4 eV, and formation energies in both HSE06 and r²SCAN by 0.2, apart from two sites in Si₃N₄. Where we compared them, HSE06's gaps of such cells lay from about 1.5 eV under measured ones (SiO₂ and AlN) to about 1 over (Nb₂O₅), so whether a level near an edge is in a real film's gap isn't settled.", "check_against_measurements": "In HSE06, eleven vertical levels in amorphous oxides were 0.9 eV from measured absorption, photoemission and detrapping energies (root mean square), which misses our bar of 0.6, though an absorption also has the attraction that these leave out. The error in a change was 1.2 eV, against 2.1 for predicting none. HSE06's thermodynamic levels in two silicate glasses failed against redox potentials in melts: under 80% of pairs were in order, and changes were worse than predicting none. A melt compensates each charge and these cells don't, and the errors follow the defect's charge, by about 1 eV for each unit.", "definitions": "A level is the Fermi level at which two relaxed charges are equal in energy, whatever barrier lies between them. A vertical level keeps the atoms of its first charge, and has no attraction between electron and hole. Each method's edges are its own highest filled and lowest empty levels of the same cell with nothing added. They can be tail states, and they and the film's own traps can lie on the miscoordinated atoms that a fast quench leaves. U is the level at which a charge gains an electron less that at which it loses one. It is given only at sites where every carrier is on or beside the defect, and the spin on the Pb changes in both steps with no bond between anions made or broken, so its mean needn't be the difference of the mean levels. A carrier counts as spread if under about half of it lies in a sphere of 15 atoms' volume. So small a cell can't hold a shallow, hydrogen-like state. A state with no unpaired electron is spin-restricted. Each method has its own state of each charge, which is the lowest that it found, except that one with a spread carrier has to be 0.7 eV lower to count, and one with a carrier trapped elsewhere 0.5 eV. Charges that weren't tried can be lower, as the film itself can trap further carriers. A bond is any contact within 0.45 Å of the covalent radii's sum that no third atom bridges at over 80°. Formation energies have the Fermi level at the method's own valence edge, and exchange atoms with fcc Pb and tetragonal In. They leave out what the glass itself gained, where undoing the defect shows a gain. If the Pb held all the change, its formal valence would be the charge plus 3. An atom's spin or share is that in its Voronoi cell.", "charges_tried": ["+1", "0", "−1"], "site": "6 of 6", "place_angstrom": [6.36, 1.34, 10.68], "bonds_of_the_In_that_was_there_in_r2scan": "O at 2.12, O at 2.12, O at 2.14, O at 2.20, O at 2.27, O at 2.29 Å", "the_host_cells_atoms_by_number_of_bonds_in_r2scan": {"Ga": {"4": 10, "5": 4, "6": 1}, "In": {"5": 8, "6": 7}, "O": {"3": 29, "4": 31}, "Zn": {"3": 1, "4": 10, "5": 4}}, "structure_before_relaxing_made_from_the_r2scan_host": {"lattice_angstrom": [[10.852, 0.009, 0.116], [0.005, 11.096, 0.023], [0.115, 0.02, 10.898]], "positions_angstrom": {"Ga1": [1.98, 8.16, 0.97], "Ga2": [5.51, 4.21, 3.62], "Ga3": [10.78, 1.68, 2.45], "Ga4": [3.16, 4.22, 8.77], "Ga5": [2.85, 0.72, 4.8], "Ga6": [7.01, 8.14, 6.9], "Ga7": [9.15, 3.21, 10.74], "Ga8": [-0.01, 5.17, 2.72], "Ga9": [3.76, 7.09, 9.47], "Ga10": [5.55, 5.18, 7.57], "Ga11": [4.86, 7.73, 2.02], "Ga12": [4.9, 6.99, 5.09], "Ga13": [1.64, 10.48, 9.37], "Ga14": [3.97, 1.52, 7.95], "Ga15": [0.06, 2.41, 5.04], "In16": [0.74, 5.44, 10.12], "In17": [9.33, 0.13, 10.84], "In18": [3.83, 9.48, 6.91], "In19": [6.89, 8.58, 10.39], "In20": [1.81, 6.89, 6.87], "In21": [9.7, 8.4, 8.48], "In22": [9.42, 7.43, 0.89], "In23": [0.25, 2.29, 8.01], "In24": [10.63, 9.72, 3.07], "In25": [7.03, 9.74, 2.78], "In26": [8.84, 0.07, 5.67], "In27": [7.78, 1.88, 2.81], "In28": [2.65, 11.22, 1.82], "In29": [6.59, 5.05, 0.94], "O30": [7.24, 0.03, 4.24], "O31": [2.4, 2.44, 8.46], "O32": [6.36, 2.83, 1.26], "O33": [9.89, 6.07, 4.13], "O34": [5.69, 9.21, 1.35], "O35": [6.45, 10.56, 9.72], "O36": [4.61, 5.48, 9.2], "O37": [4.25, 0.77, 0.54], "O38": [7.52, 0.29, 1.38], "O39": [4.84, 8.38, 10.06], "O40": [3.23, 7.75, 5.34], "O41": [2.32, 6.85, 10.66], "O42": [8.4, 1.73, 9.76], "O43": [2.53, 4.11, 10.57], "O44": [-0.14, 0.96, 6.41], "O45": [4.26, 1.05, 6.19], "O46": [8.71, 8.5, 2.8], "O47": [10.74, 3.49, 9.83], "O48": [7.59, 7.55, 8.59], "O49": [2.96, 8.03, 8.11], "O50": [9.97, 6.67, 9.68], "O51": [7.92, 4.44, 10.33], "O52": [2.38, 10.36, 5.8], "O53": [7.41, 1.24, 6.77], "O54": [4.79, 6.08, 1.21], "O55": [9.07, 9.21, 10.45], "O56": [1.63, 5.49, 5.31], "O57": [1.62, 2.02, 1.53], "O58": [10.26, 9.62, 5.09], "O59": [10.41, 0.04, 1.59], "O60": [4.02, 0.57, 3.37], "O61": [1.85, 5.41, 2.53], "O62": [0.33, 8.14, 1.71], "O63": [2.05, 2.44, 4.96], "O64": [2.31, 9.88, 11.06], "O65": [9.35, 2.55, 1.52], "O66": [4.03, 3.65, 2.54], "O67": [5.84, 9.59, 6.77], "O68": [3.09, 8.12, 2.42], "O69": [3.36, 10.88, 8.65], "O70": [6.24, 2.58, 4.07], "O71": [5.53, 6.85, 6.8], "O72": [7.85, 7.39, 5.49], "O73": [10.42, 3.55, 6.54], "O74": [10.58, 7.14, 6.85], "O75": [5.79, 7.75, 3.66], "O76": [4.19, 3.95, 7.16], "O77": [1.3, 11.23, 3.43], "O78": [8.48, 9.68, 7.24], "O79": [10.24, 5.44, 1.14], "O80": [9.61, 1.44, 4.08], "O81": [7.25, 4.56, 7.67], "O82": [7.41, 6.98, 0.69], "O83": [0.5, 0.83, 9.68], "O84": [4.46, 5.23, 4.71], "O85": [0.61, 9.52, 8.22], "O86": [7.01, 5.08, 3.0], "O87": [1.76, 5.32, 8.25], "O88": [5.48, 2.07, 8.86], "O89": [0.21, 3.41, 3.37], "Zn90": [6.93, 10.81, 7.91], "Zn91": [4.45, 10.25, 10.31], "Zn92": [3.23, 5.01, 1.14], "Zn93": [7.74, 6.73, 3.68], "Zn94": [10.51, 5.32, 5.87], "Zn95": [1.59, 2.38, 10.54], "Zn96": [7.19, 2.69, 8.01], "Zn97": [9.67, 7.8, 5.23], "Zn98": [2.2, 3.36, 3.05], "Zn99": [2.99, 4.13, 5.66], "Zn100": [5.96, 1.13, 5.34], "Zn101": [0.63, 10.22, 6.4], "Zn102": [4.82, 1.91, 2.2], "Zn103": [8.26, 5.74, 8.96], "Zn104": [2.43, 6.71, 3.83], "Pb105": [6.36, 1.34, 10.68]}}, "gap_in_hse06_ev": 2.77, "gap_in_r2scan_ev": 1.54, "levels": [{"charges": "+1/0", "above_valence_edge_in_hse06_ev": 2.17, "below_conduction_edge_in_hse06_ev": 0.6, "above_valence_edge_in_r2scan_ev": 1.12}, {"charges": "0/−1", "above_valence_edge_in_hse06_ev": 1.3, "below_conduction_edge_in_hse06_ev": 1.47, "above_valence_edge_in_r2scan_ev": 0.49}, {"charges": "+1/−1", "above_valence_edge_in_hse06_ev": 1.74, "below_conduction_edge_in_hse06_ev": 1.03, "above_valence_edge_in_r2scan_ev": 0.8}], "vertical_levels": [{"from_charge": "0", "to_charge": "+1", "above_valence_edge_in_hse06_ev": 0.52, "below_conduction_edge_in_hse06_ev": 2.25}, {"from_charge": "0", "to_charge": "−1", "above_valence_edge_in_hse06_ev": 2.47, "below_conduction_edge_in_hse06_ev": 0.3}, {"from_charge": "−1", "to_charge": "0", "above_valence_edge_in_hse06_ev": 0.28, "below_conduction_edge_in_hse06_ev": 2.49}], "u_by_charge_in_hse06_ev": {"0": -0.87}, "states_in_hse06": [{"charge": "+1", "unpaired_electrons": 0, "lowest_of_the_charges_tried_at_fermi_levels": "below 1.74 eV", "formation_energy_in_r2scan_ev": 1.03, "correction_included_in_hse06_ev": 0.2, "bonds_of_the_added_Pb": "O at 2.09, O at 2.12, O at 2.15, O at 2.19, O at 2.25, O at 2.27 Å", "unpaired_electrons_tried_in_either_method": [0], "starts": {"HSE06": 1, "r²SCAN": 14}, "largest_force_ev_per_angstrom": 0.038, "relaxed_positions_of_atoms_that_moved_over_0.15_angstrom": {"Zn96": [7.15, 2.74, 7.86]}}, {"charge": "0", "unpaired_electrons": 1, "carriers": "on or beside the defect", "formation_energy_in_r2scan_ev": 2.15, "bonds_of_the_added_Pb": "O at 2.21, O at 2.21, O at 2.26, O at 2.50 Å", "atoms_with_most_spin": [{"atom": "Pb105", "spin": 0.24}, {"atom": "O32", "spin": 0.19, "from_the_added_atom_angstrom": 2.2, "bonds": "Zn at 2.00, Pb at 2.21, In at 2.30, In at 2.34 Å"}, {"atom": "O88", "spin": 0.16, "from_the_added_atom_angstrom": 2.2, "bonds": "Ga at 1.86, Ga at 2.01, Pb at 2.21 Å"}, {"atom": "O35", "spin": 0.15, "from_the_added_atom_angstrom": 2.3, "bonds": "Zn at 1.90, Zn at 2.06, Pb at 2.26, In at 2.35 Å"}], "unpaired_electrons_tried_in_either_method": [1], "starts": {"HSE06": 2, "r²SCAN": 15}, "largest_force_ev_per_angstrom": 0.031, "relaxed_positions_of_atoms_that_moved_over_0.15_angstrom": {"Ga4": [3.45, 4.12, 8.84], "Ga10": [5.63, 5.34, 7.54], "Ga12": [4.9, 7.14, 5.07], "Ga14": [3.66, 1.45, 7.8], "In17": [9.06, 0.06, 11.08], "In18": [3.86, 9.36, 7.07], "In20": [1.84, 6.75, 6.93], "In23": [0.19, 2.14, 8.19], "In28": [2.79, 10.77, 1.96], "O31": [2.22, 2.64, 7.79], "O34": [5.83, 9.14, 1.25], "O35": [6.44, 10.82, 9.72], "O36": [4.8, 5.54, 9.26], "O37": [3.91, 0.8, 0.51], "O38": [7.44, 0.29, 1.58], "O39": [4.87, 8.49, 9.82], "O40": [3.11, 7.61, 5.38], "O41": [2.45, 6.71, 10.8], "O42": [8.81, 1.6, 9.74], "O43": [2.63, 3.93, 10.59], "O45": [4.22, 1.26, 6.09], "O47": [10.55, 3.72, 9.56], "O49": [2.83, 8.02, 8.2], "O51": [7.76, 4.22, 10.3], "O52": [2.48, 10.39, 6.01], "O53": [7.46, 1.39, 6.74], "O56": [1.55, 5.16, 5.55], "O57": [1.64, 1.9, 1.78], "O63": [1.9, 2.25, 4.89], "O64": [2.25, 9.77, 10.97], "O68": [3.16, 8.56, 2.22], "O70": [6.46, 2.78, 4.24], "O71": [5.53, 7.03, 6.78], "O72": [7.84, 7.56, 5.41], "O73": [9.95, 3.5, 6.42], "O75": [5.7, 8.0, 3.66], "O76": [4.27, 4.22, 7.07], "O77": [1.49, 10.81, 3.52], "O81": [7.37, 4.8, 7.58], "O82": [7.5, 6.81, 0.3], "O83": [1.01, 1.03, 9.77], "O84": [4.5, 5.45, 4.53], "O85": [0.48, 9.69, 8.23], "O87": [2.07, 5.38, 8.45], "O88": [4.56, 2.46, 9.08], "Zn95": [2.37, 2.01, 10.83], "Zn96": [8.03, 3.19, 6.9], "Zn99": [2.69, 3.66, 6.1], "Zn102": [4.66, 1.86, 2.06], "Zn103": [8.27, 5.79, 9.18], "Zn104": [2.61, 6.1, 4.16], "Pb105": [6.38, 1.93, 10.22]}}, {"charge": "−1", "unpaired_electrons": 0, "carriers": "on or beside the defect", "lowest_of_the_charges_tried_at_fermi_levels": "above 1.74 eV", "formation_energy_in_r2scan_ev": 2.64, "correction_included_in_hse06_ev": 0.04, "bonds_of_the_added_Pb": "O at 2.34, O at 2.43, O at 2.44 Å", "unpaired_electrons_tried_in_either_method": [0, 2], "starts": {"HSE06": 1, "r²SCAN": 29}, "largest_force_ev_per_angstrom": 0.026, "relaxed_positions_of_atoms_that_moved_over_0.15_angstrom": {"Ga1": [1.97, 8.04, 1.08], "Ga3": [10.68, 1.8, 2.25], "Ga4": [3.36, 4.14, 8.77], "Ga5": [2.8, 0.57, 4.73], "Ga7": [9.2, 3.16, 10.58], "Ga12": [4.94, 7.17, 5.07], "Ga13": [1.77, 10.36, 9.44], "Ga14": [3.44, 1.4, 7.74], "Ga15": [-0.12, 2.35, 4.98], "In17": [8.97, 0.03, 11.04], "In18": [3.84, 9.33, 7.04], "In23": [0.07, 1.95, 8.3], "In25": [6.88, 9.76, 2.82], "In28": [2.59, 11.08, 1.84], "O31": [1.99, 2.55, 7.6], "O32": [6.32, 2.89, 1.5], "O35": [6.57, 10.69, 9.79], "O37": [4.03, 0.86, 0.49], "O38": [7.41, 0.3, 1.59], "O39": [4.9, 8.44, 9.75], "O41": [2.41, 6.75, 10.77], "O42": [9.07, 1.52, 9.63], "O44": [-0.35, 1.0, 6.43], "O45": [4.15, 1.27, 6.06], "O47": [10.54, 3.72, 9.49], "O49": [2.76, 8.03, 8.22], "O51": [7.79, 4.28, 10.27], "O52": [2.41, 10.47, 6.08], "O56": [1.58, 5.28, 5.39], "O57": [1.64, 1.93, 1.67], "O63": [1.81, 2.23, 4.8], "O64": [2.42, 9.71, 11.1], "O65": [9.21, 2.58, 1.42], "O66": [4.05, 3.57, 2.71], "O68": [3.1, 7.91, 2.5], "O70": [6.58, 2.89, 4.48], "O71": [5.53, 7.01, 6.78], "O73": [9.77, 3.57, 6.13], "O75": [5.79, 7.98, 3.64], "O76": [4.17, 4.2, 6.98], "O77": [1.49, 10.72, 3.49], "O80": [9.59, 1.31, 3.94], "O81": [7.27, 4.69, 7.49], "O83": [1.21, 0.97, 9.78], "O84": [4.47, 5.54, 4.43], "O85": [0.46, 9.74, 8.32], "O87": [1.97, 5.35, 8.35], "O88": [4.17, 2.44, 9.1], "O89": [0.04, 3.41, 3.29], "Zn91": [4.63, 10.3, 10.38], "Zn95": [2.56, 2.09, 10.66], "Zn96": [7.84, 3.22, 6.42], "Zn99": [2.55, 3.69, 6.04], "Zn104": [2.64, 6.35, 3.94], "Pb105": [6.21, 1.98, 10.16]}}]}